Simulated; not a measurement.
{"formula": "PaPtBe", "space_group": "P6_3/mmc", "property": "relaxed structure and formation energy", "method": {"name": "r²SCAN", "program": "dft", "known_error": "On compounds of Pa to Cm in our tests, with or without rVV10, it missed over 50 measured formation enthalpies by 0.07 to 0.08 eV per atom and 147 volumes by 2.2% on average. Its competing phases and elements may have used any of our builds. Put on one zero, their energies agreed within 0.13 meV per atom in nine of ten, but about one magnetic run in fifty ended in another state."}, "notes": ["A learned potential took the relaxation's first steps, and DFT finished it. No distortion of lower symmetry was looked for, except any that an order of spins or orbitals brings, so the crystal may be unstable against one.", "The values with spin–orbit coupling rest on a further run, with no atom moved and the spins started along c. All the others leave it out. With Pa to Cm we haven't tested the coupling's effect on the formation energy against measurement, and it can differ much between functionals and between programs.", "The hull is built from a list of measured and predicted phases of these elements, in the same method. Most of those were relaxed by a learned potential and then loosely by DFT, which in a few left the potential's cell as it was.", "In our tests the cohesive energies of 22 transition metals missed by 0.4 eV per atom on average, and a compound carries its elements' errors in proportion.", "In our tests the cohesive energies of Th to Cm missed by up to 1 eV per atom.", "The states at the Fermi level are averaged over about 0.1 eV.", "Our list of phases has no other structure of this formula, so none was compared.", "Few compounds of Pa have been made, so a missing competing phase is likelier than usual.", "Protactinium has no stable isotope, so this crystal is radioactive.", "DFT can miss strong correlation in the 5f bands of protactinium, so the real states at the Fermi level may be quite different."], "caution": "Some of these results are doubtful; see the notes after them.", "values": {"formation_energy_eV_per_atom": -0.706, "energy_above_hull_meV_per_atom": 7, "cohesive_energy_eV_per_atom": 5.99, "band_gap_eV": 0.0, "states_at_fermi_level_per_eV_per_atom": 0.75, "unenhanced_sommerfeld_coefficient_mJ_per_K2_per_mol_of_atoms": 1.78, "density_g_per_cm3": 13.66, "volume_Å3_per_atom": 17.63, "magnetic_order": "ferromagnetic", "kind_of_order_is_decided_in_this_method": false, "net_moment_μB_per_formula_unit": 0.2, "formation_energy_with_spin_orbit_eV_per_atom": -0.749, "band_gap_with_spin_orbit_eV": 0.0, "dimensions_of_bonding": 3, "is_polar": false, "nearest_neighbours_Å": {"Pt–Be": 2.45, "Pa–Pt": 2.98}, "neighbours": {"Pa": "6 Pt at 2.98 Å, 6 Be at 2.98 Å and 2 Pa at 3.40 Å", "Pt": "3 Be at 2.45 Å and 6 Pa at 2.98 Å", "Be": "3 Pt at 2.45 Å and 6 Pa at 2.98 Å"}, "lowest_mixture_of_other_formulas": [{"formula": "PaPt", "space_group": "P2_1/c", "share_of_atoms": 0.533, "formation_energy_eV_per_atom": -0.975, "structure_is_by_analogy": true}, {"formula": "PtBe5", "space_group": "F-43m", "share_of_atoms": 0.4, "formation_energy_eV_per_atom": -0.484, "structure_is_from": "the Materials Project"}, {"formula": "Pa", "share_of_atoms": 0.067}], "energy_above_that_mixture_meV_per_atom": 7}, "structure": {"cell": {"a": 4.235, "c": 6.808}, "sites": [["Pa", "2a", 0, 0, 0], ["Pt", "2c", "1/3", "2/3", 0.25], ["Be", "2d", "1/3", "2/3", 0.75]], "relaxed_in": "r²SCAN", "before_relaxation": {"source": "a calculated one from the Open Quantum Materials Database", "space_group": "P6_3/mmc", "cell": {"a": 4.25, "c": 6.792}, "sites": [["Pa", "2a", 0, 0, 0], ["Pt", "2c", "1/3", "2/3", 0.25], ["Be", "2d", "1/3", "2/3", 0.75]]}}, "notes_on_the_results": {"notes": ["The formation energy is relative to tetragonal Pa, fcc Pt and hcp Be.", "The magnetic order is undecided, since a rougher run with opposed spins, which are slight within the atomic spheres, ended near or below parallel spins and wasn't followed up. DFT often gives a metal weak moments that the real one lacks, so this one's may not be real.", "Its states at the Fermi level have no value with spin–orbit coupling, since the ground state and the further runs with it and without it don't all have the same net moment, which may or may not be the coupling's doing.", "The moments vanish in a run with spin–orbit coupling, so the magnetic order that is given may exist only without it."]}, "run_times": {"relaxation_and_ground_state": ["The learned potential PET-MAD, first guess at the structure, which DFT may not use (6 atoms): 9 s on 4 vCPUs (AMD EPYC).", "r²SCAN single point, 11 runs: from 5 s (6 atoms, 405 k-points, light settings) to 39 s (12 atoms, 243 k-points, spin-polarised, light settings) on 4 vCPUs (Intel Xeon), summing to 3.8 min.", "r²SCAN single point, 3 runs (12 atoms, spin-polarised, light settings): from 17 s (250 k-points) to 42 s (300 k-points) on 16 vCPUs (Intel Xeon), summing to 87 s.", "r²SCAN relaxation (6 atoms, 486 k-points, spin-polarised, 4 steps): 6 s on 16 vCPUs (AMD EPYC).", "r²SCAN single point with band energies (6 atoms, 1,152 k-points, bands at 188 k-points, spin-polarised): 13 s on 16 vCPUs (Intel Xeon).", "r²SCAN single point with density of states (6 atoms, 245 k-points, 1,960-point k-mesh for the density of states, spin-polarised): 24 s on 4 vCPUs (Intel Xeon).", "r²SCAN+SOC single point with density of states, 2 runs (6 atoms, 245 k-points, 1,960-point k-mesh for the density of states): 10 to 32 s each on 16 vCPUs.", "r²SCAN+SOC single point with density of states (6 atoms, 245 k-points, 1,960-point k-mesh for the density of states): 2.6 min on 16 vCPUs (Intel Xeon).", "Together these used 99 vCPU-minutes."]}}